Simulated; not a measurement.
{"formula": "C7H17NaO10", "space_group": "P2_1", "property": "band gap under pressure", "method": {"name": "r²SCAN+rVV10, from cells of slightly less and more volume with the shape and atoms relaxed, at 0 K", "program": "dft", "known_error": "In our tests of r²SCAN on nine mostly stiff crystals without moments, the gap's dE/d ln V was on average 1.0 eV from the measured one and its dE/dP 7 meV per GPa, though a soft crystal's error per GPa can be many times that."}, "notes": ["Its molecules, chains or layers are only weakly bound to one another, so the modulus, and any slope per GPa, is rough.", "The remaining notes are on the crystal's structure and ground state.", "The gap in r²SCAN+rVV10 is typically 20 to 30% too narrow, by our tests."], "structure": {"cell": {"a": 6.05, "b": 9.078, "c": 10.442, "beta": 102.52}, "sites": [["Na", "2a", 0.0054, -0.0004, 0.3027], ["H", "2a", -0.0027, 0.8662, 0.7686], ["H", "2a", 0.0356, 0.1528, 0.0923], ["H", "2a", 0.0231, 0.1801, 0.7868], ["H", "2a", 0.0957, 0.3184, 0.4662], ["H", "2a", 0.1996, 0.4725, 0.1224], ["H", "2a", 0.2379, 0.2202, 0.7343], ["H", "2a", 0.2307, 0.7208, 0.5411], ["H", "2a", 0.2377, 0.0411, 0.9372], ["H", "2a", 0.2476, 0.3079, 0.9417], ["H", "2a", 0.3074, 0.5587, 0.2499], ["H", "2a", 0.3624, 0.9246, 0.7765], ["H", "2a", 0.3873, 0.9513, 0.0796], ["H", "2a", 0.3863, 0.2216, 0.271], ["H", "2a", 0.432, 0.7999, 0.3734], ["H", "2a", 0.4169, 0.6766, 0.9709], ["H", "2a", 0.4735, 0.5064, 0.6859], ["H", "2a", 0.4251, 0.3939, 0.424], ["C", "2a", 0.2314, 0.8325, 0.5817], ["C", "2a", 0.2912, 0.0501, 0.0439], ["C", "2a", 0.2936, 0.8198, 0.733], ["C", "2a", 0.3644, 0.0863, 0.5463], ["C", "2a", 0.4025, 0.923, 0.526], ["C", "2a", 0.4399, 0.1861, 0.0781], ["C", "2a", 0.4693, 0.6988, 0.7736], ["O", "2a", 0.0154, 0.8977, 0.5353], ["O", "2a", 0.0988, 0.0541, 0.1017], ["O", "2a", 0.0985, 0.7807, 0.7803], ["O", "2a", 0.1242, 0.2618, 0.7775], ["O", "2a", 0.1615, 0.5254, 0.1962], ["O", "2a", 0.2465, 0.1578, 0.455], ["O", "2a", 0.3116, 0.3164, 0.0365], ["O", "2a", 0.3665, 0.5634, 0.725], ["O", "2a", 0.3696, 0.8977, 0.3884], ["O", "2a", 0.4558, 0.1396, 0.6586]], "relaxed_in": "r²SCAN+rVV10", "starting_structure": "a measured one from the Crystallography Open Database"}, "values": {"gap_slope_with_pressure_meV_per_GPa": -87.8, "gap_slope_with_log_volume_eV": 2.1, "least_direct_gap_slope_with_log_volume_eV": 2.07, "hydrostatic_bulk_modulus_GPa": 23.9}, "ground_state": {"method": "r²SCAN+rVV10", "program": "dft", "energy_above_hull_meV_per_atom": 147, "band_gap_eV": 5.19, "magnetic_order": "none"}, "notes_on_the_results": {"notes": ["With 2% less and more volume (steps of 0.02 in ln V), and the shape and atoms relaxed, the pressure changes by +0.51 and −0.44 GPa, which is a bulk modulus of 23.9 GPa. Each 1% of volume changes a by 0.30%, b by 0.22% and c by 0.52%, and the angles too.", "The r²SCAN+rVV10 gap changes by −43 meV when squeezed and by +41 meV when stretched, so dE/d ln V is 2.10 eV and dE/dP is −87.8 meV per GPa.", "The least direct gap changes by −42 meV when squeezed and by +40 meV when stretched, so its dE/d ln V is 2.07 eV and its dE/dP is −86.5 meV per GPa.", "The remaining notes are on the crystal's structure and ground state.", "Its volume ends 6% smaller than in the measured structure from which it began. The calculation leaves out thermal and zero-point expansion."]}, "run_times": {"this_property": ["r²SCAN+rVV10 relaxation in a fixed cell, 9 runs (70 atoms, 72 k-points): from 62 s (7 steps) to 2.4 min (8 steps) on 16 vCPUs, summing to 15 min.", "r²SCAN+rVV10 single point with band energies, 3 runs (70 atoms, 20 k-points, bands at 49 k-points): 21 to 37 s each on 16 vCPUs (AMD EPYC), summing to 89 s.", "Together these used 4.4 vCPU-hours."]}}